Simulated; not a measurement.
{"formula": "CsBr", "space_group": "Pm-3m", "property": "the electronic and static permittivities, Born charges and optical vibrations at Γ", "method": {"name": "the dielectric response, starting from the crystal as relaxed in revPBE+D3", "program": "our DFT code", "run_in": "revPBE+D3", "as_run": ["Our DFT code calculated the response to a field and the vibrations at Γ by perturbation theory in revPBE+D3, for the relaxed crystal."], "by_quantity": ["birefringence: revPBE+D3, of the electrons alone, at long wavelengths; in size", "refractive index: revPBE+D3, of the electrons alone, at long wavelengths"], "in_general": "Perturbation theory gives the electronic permittivity and, except in most magnets, the Born charges. Where it can't take the ground state's functional, another stands in. Harmonic vibrations give the ions' part. Against measurements, r²SCAN's electronic permittivity was typically 5% off (HSE06's 2%), at worst 31% high or 66% low, and the top frequency 3%. Across 120 crystals, r²SCAN's static permittivity was typically 4% off below 20, and 21% above. Our DFT code gives the electrons' response and force constants. A repeat uses VASP. Our own scripts take slopes where runs give only forces or Berry phases, impose symmetry and sum rules, find the modes, and apply Gonze and Lee's formulas."}, "notes": ["Our DFT code calculated the response to a field and the vibrations at Γ by perturbation theory in revPBE+D3, for the relaxed crystal."], "structure": {"cell": {"a": 4.364}, "sites": [["Cs", "1a", 0, 0, 0], ["Br", "1b", 0.5, 0.5, 0.5]], "relaxed_in": "revPBE+D3", "starting_structure": "a measured one from the Crystallography Open Database"}, "values": {"electronic_permittivity": 2.92, "static_permittivity": 8.5, "refractive_index": 1.708, "birefringence": 0, "lowest_optical_vibration_at_Γ_in_cm⁻¹": 61, "highest_vibration_at_Γ_without_the_longitudinal_shift_in_cm⁻¹": 61, "highest_vibration_at_Γ_with_the_longitudinal_shift_in_cm⁻¹": 105}, "notes_on_the_results": {"notes": ["Electronic permittivity ε∞, with the ions held: 2.92. Well below the gap and above the vibrations, the mean gives a refractive index of 1.708.", "Born charges in e, as means over directions: Cs +1.33, Br −1.33.", "Static permittivity, with the ions free and the cell held: 8.47. The ions' part comes from the vibration at 61 cm⁻¹, whose kinetic energy is 62% Br and 38% Cs.", "Optical vibrations at Γ, without the longitudinal shift, in cm⁻¹: 61* (×3). Those marked * are infrared-active. With the field that a long polar wave brings, the highest frequency in any direction is 105 cm⁻¹."]}, "run_times": {"this_calculation": ["Our DFT code, revPBE+D3 DFPT Γ-point phonons, permittivity and Born charges with their ground state (2 atoms, 108 k-points, 144-point k-mesh for the field's response in a reduced basis): 9 s on 4 vCPUs (Intel Xeon)."]}}